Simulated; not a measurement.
{"formula": "SrYAuSi3", "space_group": "Fmmm", "property": "electric field gradients and quadrupole couplings", "method": {"name": "r²SCAN", "program": "dft", "known_error": "These runs use's own PAW data, which differ from the ground state's."}, "notes": ["The gradients are for atoms at rest. Vzz is the tensor's principal value of largest size. A coupling is the size of eQVzz/h, for the isotope's tabulated quadrupole moment Q (Stone, IAEA, INDC(NDS)-0833, 2021). A site's number counts its element's sites in the structure's order.", "Spin–orbit coupling is left out, which can move the gradients at and beside Au. In our tests it moved some heavy elements' by next to nothing, and Bi's in Bi₂Se₃ by over half."], "caution": "Some of these results are doubtful; see the notes after them.", "structure": {"cell": {"a": 8.254, "b": 8.782, "c": 14.291}, "sites": [["Sr", "8h", 0, 0.2493, 0], ["Y", "8f", 0.25, 0.25, 0.25], ["Au", "8i", 0, 0, 0.3311], ["Si", "8i", 0, 0, 0.1651], ["Si", "16n", 0.2464, 0, 0.0843]], "relaxed_in": "r²SCAN", "starting_structure": "a calculated one from the Open Quantum Materials Database"}, "values": {"sites": {"Sr": {"Vzz_1e21_V_per_m2": -1.43, "asymmetry": 0.5, "isotope": "87Sr", "quadrupole_coupling_size_MHz": 10.5, "highest_NQR_line_MHz": 1.72}, "Y": {"Vzz_1e21_V_per_m2": -1.53, "asymmetry": 0.57}, "Au": {"Vzz_1e21_V_per_m2": 17.0, "asymmetry": 0.04, "Vzz_axis": "along b", "isotope": "197Au", "quadrupole_coupling_size_MHz": 224, "highest_NQR_line_MHz": 112}, "Si1": {"Vzz_1e21_V_per_m2": 1.3, "asymmetry": 0.64}, "Si2": {"Vzz_1e21_V_per_m2": 2.16, "asymmetry": 0.51}}}, "ground_state": {"method": "r²SCAN", "program": "dft", "energy_above_hull_meV_per_atom": 50, "magnetic_order": "none"}, "notes_on_the_results": {"notes": ["By Löwdin's projections in the DFT code, Au's d orbitals hold 9.53 electrons, and dxy + dx²−y² − (dxz + dyz)/2 − dz² is −0.09, with z along the axis of Vzz. These counts move charge from anions to cations, so they compare only between sites with like neighbours, and to about 0.03 electron. A positive imbalance makes Vzz more positive, but uneven p orbitals, which aren't counted, often outweigh it.", "The gradient at Au is less sure than the known error says. Those of linear gold(I) were 11 to 38% too small, and those of square-planar gold(III) up to 1.9 mm/s off, most of all where the measured one is near zero.", "At Sr, Y, Si1 and Si2, a coarser mesh of k-points may change the gradient by up to a quarter, or by 0.04 × 10²¹ V/m² where it is small."]}, "run_times": {"this_property": ["r²SCAN single point with electric field gradients (12 atoms, 768 k-points): 39 s on 4 vCPUs (Intel Xeon).", "r²SCAN single point with electric field gradients on a coarser k-mesh as a check (12 atoms, 360 k-points): 23 s on 4 vCPUs (Intel Xeon).", "r²SCAN single point (12 atoms, 360 k-points): 6 s on 16 vCPUs (AMD EPYC).", "Together these used 5.7 vCPU-minutes."]}}